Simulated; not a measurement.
{"material": "amorphous SiO₂/largely crystalline HfO₂ with an oxide layer of 75% Nb and 25% Zr", "family": "dipole layers between amorphous silica and largely crystalline hafnia", "design": {"dopant": "Nb", "codopant": "Zr", "share": 25}, "added_cations_1e14_per_cm2": {"Nb": 5.44, "Zr": 1.81}, "method": "Learned potentials made this structure. NEP89 quenched the two films, and PET-MAD relaxed them, and then, with every mass set to 25 u, melted the middle of the stack at 5000 K, held it at 3200 K for 4.5 ps, cooled it to 1400 K in 9 ps and then to 100 K, and relaxed it. r²SCAN at 500 eV (PAW, Γ point, dipole correction) then relaxed it for up to 12 steps, towards 0.12 eV/Å. Atoms tagged 0 stayed where the potentials put them, and those tagged 2 moved as one body. The undoped stacks' and crystalline oxides' values were calculated beforehand in the DFT code, with the same PAW files. A threshold shift is the vacuum step of a blank, which is the same stack with a layer of HfO₂, less this stack's.", "check_against_measurements": "This method missed its check: for six elements, differences between mean shifts were 0.32 V off, where 0.25 was allowed and predicting no change gives 0.44. That supports a large change's direction, and not its size. The other quantities are unchecked. No measured shift was compared for Nb. No measured shift was compared for Zr.", "limits": "There is no silicon channel, gate metal or fixed charge, and the layer was put at the interface by hand. The potentials have no explicit long-range electrostatics. PET-MAD's energies favour large dipoles more than r²SCAN's do, so it probably exaggerates differences between layers. The slab's free faces can set its gap. The melt's height is fixed by an assumed volume for each oxide, which the added thickness mostly repeats.", "note": "This is one small glass. Its step scatters from glass to glass by 0.6 to 1.2 V, depending on the layer, so only the mean of many is a prediction. A state's shares are as the DFT code divides it among the atoms, and another division would give other shares.", "zero_of_the_shifts": "The blank only adds HfO₂ to HfO₂, which should shift nothing, yet its vacuum step lies 0.26 ± 0.05 V from that of the stack with no layer, for an unknown cause. So the zero of these shifts is unsure by about that much, and those from the blank were mostly more negative than the measured ones. This layer's mean shift is negative from the blank and positive from the stack with no layer, so the calculation doesn't show which way it moves a threshold.", "threshold_shift_of_all_cells_V": {"mean": -0.156, "standard_error": 0.06, "cells": 126, "mean_from_the_stack_with_no_layer": 0.112}, "r2SCAN": {"vacuum_step_hafnia_less_silica_eV": -1.867, "slab_gap_eV": 2.691, "highest_filled_state_shares": {"Si": 0.05, "O": 0.94, "Hf": 0.0, "Zr": 0.0, "Nb": 0.0}, "lowest_empty_state_shares": {"Si": 0.01, "O": 0.33, "Hf": 0.03, "Zr": 0.01, "Nb": 0.62}, "threshold_shift_V": -0.155, "largest_force_left_eV_per_angstrom": 0.1, "dopants": {"Nb": {"effective_coordination_number": 4.81, "oxygen_bond_angstrom": 1.924, "share_of_its_oxygens_on_Si": 0.28, "share_of_its_oxygens_on_Hf": 0.44}, "Zr": {"effective_coordination_number": 4.8, "oxygen_bond_angstrom": 2.03, "share_of_its_oxygens_on_Si": 0.44, "share_of_its_oxygens_on_Hf": 0.44}}, "Si_O_Si_bridges": 42, "oxygens_on_one_Si": 12, "O_O_bonds": 0}, "structure_from_the_learned_potentials": {"cell_angstrom": [10.5, 10.5, 30.0], "elements": "Si O Si O Si O Si Si O O O Si O Si O O O Si O O O O Si O Si O O O O Si O O O O O O Si Si Si Si Si O O O O O Si O O O O O O O O O Si O O O Si Si O O O Si O Si O O Si Si O O Hf Hf O O Hf O Hf O O O O Hf Hf O Hf O Hf O O Hf O O O O O Hf O Hf O O O O Hf O O O O Hf O O Hf O O Hf Hf O O Hf O Hf Hf O Hf O O O Hf O O O Hf O O O O O O Hf Hf O O O Zr O O O Nb Nb Nb Nb O Zr Nb O O O O O O O O O O O O Nb O", "tags": "010100001111110111111101100110010010111010000111100000100001010011010010121221122121122112221112211121211111221211112211122212121221221222121222111111111111111111111111111", "positions_angstrom": [[3.743, 9.258, 7.507], [3.166, 4.42, 10.282], [0.996, 9.025, 6.665], [5.954, 4.658, 16.229], [5.669, 6.847, 7.673], [3.729, 0.395, 7.72], [1.188, 6.043, 6.346], [9.689, 3.949, 6.114], [1.002, 7.552, 14.604], [5.079, 0.237, 13.358], [6.915, 4.277, 11.861], [8.731, 1.386, 9.535], [0.336, 8.666, 10.697], [1.897, 5.496, 10.643], [6.398, 7.084, 9.098], [9.012, 5.239, 13.099], [6.699, 7.135, 16.529], [7.519, 5.605, 12.584], [0.495, 4.782, 10.145], [9.191, 0.371, 10.687], [8.526, 5.448, 15.722], [3.968, 1.811, 11.358], [3.985, 4.706, 6.467], [8.607, 2.679, 13.045], [5.222, 1.59, 12.543], [5.349, 4.508, 5.542], [6.988, 3.467, 7.375], [8.594, 2.8, 10.36], [1.918, 5.573, 12.283], [10.188, 5.199, 8.78], [9.614, 4.097, 7.742], [1.573, 1.191, 12.398], [8.946, 6.193, 9.065], [3.477, 3.138, 6.706], [2.022, 6.992, 10.144], [4.702, 2.614, 8.787], [6.921, 5.877, 15.575], [9.062, 9.603, 13.989], [3.573, 2.897, 9.96], [4.295, 1.884, 7.403], [7.7, 2.868, 11.707], [2.595, 9.152, 6.358], [4.532, 5.652, 7.718], [8.241, 4.316, 5.409], [0.747, 9.041, 8.276], [2.206, 2.0, 9.838], [9.396, 9.279, 10.927], [8.316, 8.608, 9.924], [8.958, 9.076, 12.482], [8.18, 1.117, 6.371], [0.695, 7.567, 5.999], [9.844, 1.242, 8.38], [0.072, 10.287, 6.177], [0.232, 5.026, 5.528], [2.38, 9.926, 10.636], [2.716, 5.594, 5.942], [6.854, 4.629, 6.224], [5.634, 1.477, 6.59], [7.288, 1.22, 8.782], [6.661, 5.979, 13.956], [9.772, 1.103, 6.729], [1.06, 1.11, 13.931], [5.046, 8.304, 7.17], [3.22, 8.6, 8.9], [7.558, 6.694, 11.416], [7.82, 7.085, 9.852], [6.85, 6.189, 6.734], [1.713, 8.611, 9.674], [0.929, 5.877, 7.957], [10.278, 2.436, 5.93], [2.39, 0.914, 11.056], [7.044, 1.832, 7.286], [7.971, 7.872, 19.268], [3.017, 2.984, 22.578], [5.835, 1.047, 18.726], [1.768, 6.476, 24.164], [5.872, 4.73, 24.588], [0.041, 4.638, 17.384], [3.222, 10.118, 20.408], [0.622, 4.727, 24.591], [1.769, 2.978, 24.164], [4.424, 1.172, 20.936], [8.267, 2.978, 22.579], [5.853, 6.492, 19.53], [7.948, 5.208, 18.449], [9.68, 8.226, 23.06], [7.019, 2.978, 24.165], [4.172, 7.838, 18.054], [3.252, 2.91, 20.471], [0.624, 8.227, 24.585], [4.431, 8.23, 23.06], [5.546, 9.98, 22.775], [4.029, 4.765, 20.944], [5.816, 4.486, 18.68], [1.78, 3.57, 19.356], [0.624, 1.229, 24.587], [8.266, 6.481, 22.578], [9.532, 1.219, 20.994], [0.414, 5.156, 14.83], [6.239, 8.232, 18.17], [3.065, 4.732, 24.537], [7.823, 6.14, 20.444], [0.294, 6.475, 22.775], [4.714, 2.815, 19.016], [4.012, 8.306, 20.892], [1.456, 9.597, 19.525], [8.11, 9.85, 20.415], [9.519, 10.032, 18.998], [0.297, 2.979, 22.774], [3.015, 9.978, 22.577], [9.007, 8.223, 14.913], [9.681, 4.726, 23.061], [2.287, 6.276, 16.495], [7.163, 1.238, 20.263], [0.354, 1.032, 19.418], [9.586, 8.202, 20.982], [8.316, 1.232, 24.536], [1.768, 9.977, 24.162], [0.172, 8.116, 19.262], [1.917, 1.277, 20.63], [3.807, 0.33, 18.446], [9.682, 1.229, 23.061], [5.873, 1.228, 24.59], [7.017, 6.479, 24.163], [8.25, 2.934, 20.481], [3.066, 8.228, 24.535], [3.613, 6.537, 19.998], [3.065, 1.23, 24.53], [6.744, 4.334, 20.531], [8.313, 4.73, 24.533], [4.431, 4.73, 23.061], [9.275, 4.776, 20.892], [8.316, 8.229, 24.537], [8.265, 9.98, 22.579], [2.082, 4.543, 17.673], [5.545, 2.979, 22.776], [3.016, 6.479, 22.578], [5.874, 8.231, 24.587], [4.848, 8.871, 15.66], [0.292, 9.978, 22.775], [6.511, 10.182, 17.299], [4.433, 1.228, 23.059], [7.019, 9.979, 24.166], [5.545, 6.481, 22.773], [2.344, 0.922, 14.906], [10.29, 7.546, 17.356], [5.944, 10.41, 15.22], [3.121, 4.389, 14.526], [7.072, 2.818, 18.18], [1.687, 6.78, 19.497], [9.53, 3.777, 14.309], [3.33, 7.93, 16.313], [2.182, 5.936, 14.099], [10.124, 6.914, 15.643], [1.186, 1.244, 17.556], [4.552, 3.358, 15.391], [8.883, 3.838, 17.515], [3.543, 7.131, 14.442], [3.89, 5.21, 18.352], [6.17, 9.63, 19.714], [8.726, 2.94, 15.827], [7.786, 10.43, 14.506], [4.835, 1.429, 16.146], [9.564, 2.656, 18.872], [5.184, 2.798, 13.619], [6.56, 1.713, 11.649], [2.938, 2.986, 16.729], [0.489, 2.603, 14.226], [10.437, 10.475, 14.181], [2.774, 0.863, 16.792], [2.288, 9.416, 16.603]]}, "structure_after_r2SCAN": {"cell_angstrom": [10.5, 10.5, 30.0], "elements": "Si O Si O Si O Si Si O O O Si O Si O O O Si O O O O Si O Si O O O O Si O O O O O O Si Si Si Si Si O O O O O Si O O O O O O O O O Si O O O Si Si O O O Si O Si O O Si Si O O Hf Hf O O Hf O Hf O O O O Hf Hf O Hf O Hf O O Hf O O O O O Hf O Hf O O O O Hf O O O O Hf O O Hf O O Hf Hf O O Hf O Hf Hf O Hf O O O Hf O O O Hf O O O O O O Hf Hf O O O Zr O O O Nb Nb Nb Nb O Zr Nb O O O O O O O O O O O O Nb O", "tags": "010100001111110111111101100110010010111010000111100000100001010011010010121221122121122112221112211121211111221211112211122212121221221222121222111111111111111111111111111", "positions_angstrom": [[3.743, 9.258, 7.507], [3.165, 4.428, 10.227], [0.996, 9.025, 6.665], [6.055, 4.536, 16.131], [5.669, 6.847, 7.673], [3.729, 0.395, 7.72], [1.188, 6.043, 6.346], [9.689, 3.949, 6.114], [0.931, 7.62, 14.427], [5.058, 0.222, 13.295], [6.871, 4.304, 11.753], [8.73, 1.393, 9.525], [0.343, 8.681, 10.692], [1.899, 5.493, 10.587], [6.398, 7.084, 9.098], [8.986, 5.257, 12.981], [6.731, 7.01, 16.462], [7.48, 5.614, 12.497], [0.49, 4.768, 10.136], [9.188, 0.388, 10.686], [8.559, 5.398, 15.56], [3.906, 1.805, 11.31], [3.985, 4.706, 6.467], [8.525, 2.71, 12.998], [5.178, 1.573, 12.47], [5.349, 4.508, 5.542], [6.988, 3.467, 7.375], [8.591, 2.815, 10.33], [1.93, 5.547, 12.222], [10.188, 5.199, 8.78], [9.614, 4.097, 7.742], [1.435, 1.246, 12.242], [8.946, 6.193, 9.065], [3.477, 3.138, 6.706], [2.007, 6.999, 10.129], [4.702, 2.614, 8.787], [6.949, 5.791, 15.482], [9.045, 9.652, 13.92], [3.55, 2.903, 9.918], [4.295, 1.884, 7.403], [7.643, 2.887, 11.637], [2.595, 9.152, 6.358], [4.532, 5.652, 7.718], [8.241, 4.316, 5.409], [0.747, 9.041, 8.276], [2.184, 2.022, 9.74], [9.4, 9.293, 10.892], [8.34, 8.63, 9.864], [8.947, 9.071, 12.437], [8.18, 1.117, 6.371], [0.695, 7.567, 5.999], [9.844, 1.242, 8.38], [0.072, 10.287, 6.177], [0.232, 5.026, 5.528], [2.375, 9.942, 10.604], [2.716, 5.594, 5.942], [6.854, 4.629, 6.224], [5.634, 1.477, 6.59], [7.288, 1.22, 8.782], [6.626, 5.938, 13.881], [9.772, 1.103, 6.729], [1.021, 1.164, 13.8], [5.046, 8.304, 7.17], [3.22, 8.6, 8.9], [7.528, 6.753, 11.39], [7.826, 7.112, 9.824], [6.85, 6.189, 6.734], [1.712, 8.618, 9.66], [0.929, 5.877, 7.957], [10.278, 2.436, 5.93], [2.332, 0.942, 10.964], [7.044, 1.832, 7.286], [7.788, 7.876, 19.15], [3.091, 2.82, 22.338], [5.856, 1.012, 18.62], [1.842, 6.312, 23.924], [5.945, 4.566, 24.348], [0.065, 4.575, 17.19], [3.376, 9.952, 20.12], [0.695, 4.563, 24.351], [1.842, 2.814, 23.924], [4.511, 1.059, 20.677], [8.34, 2.813, 22.339], [5.841, 6.401, 19.343], [8.012, 5.18, 18.275], [9.754, 8.062, 22.82], [7.092, 2.814, 23.925], [4.064, 7.833, 18.002], [3.285, 2.768, 20.242], [0.698, 8.063, 24.345], [4.504, 8.066, 22.82], [5.619, 9.816, 22.535], [4.133, 4.604, 20.687], [5.855, 4.446, 18.545], [1.843, 3.526, 19.18], [0.697, 1.064, 24.347], [8.339, 6.317, 22.338], [9.61, 1.113, 20.772], [0.421, 5.213, 14.659], [6.106, 8.234, 17.948], [3.138, 4.568, 24.296], [7.889, 6.045, 20.241], [0.368, 6.311, 22.535], [4.744, 2.764, 18.778], [4.045, 8.137, 20.72], [1.573, 9.401, 19.318], [8.087, 9.679, 20.186], [9.584, 9.841, 18.853], [0.37, 2.814, 22.534], [3.089, 9.814, 22.337], [8.966, 8.3, 14.876], [9.755, 4.562, 22.821], [2.234, 6.341, 16.318], [7.23, 1.068, 20.114], [0.398, 0.85, 19.226], [9.615, 7.928, 20.721], [8.389, 1.068, 24.296], [1.841, 9.813, 23.922], [0.288, 7.949, 19.084], [2.015, 1.1, 20.364], [3.813, 0.311, 18.196], [9.755, 1.065, 22.821], [5.947, 1.064, 24.35], [7.091, 6.315, 23.923], [8.3, 2.811, 20.253], [3.139, 8.064, 24.295], [3.674, 6.397, 19.817], [3.139, 1.066, 24.29], [6.816, 4.276, 20.385], [8.386, 4.566, 24.293], [4.504, 4.566, 22.821], [9.345, 4.635, 20.66], [8.39, 8.065, 24.296], [8.339, 9.816, 22.339], [2.079, 4.61, 17.576], [5.618, 2.815, 22.536], [3.09, 6.315, 22.338], [5.948, 8.067, 24.347], [5.019, 8.771, 15.782], [0.366, 9.813, 22.535], [6.607, 10.235, 17.19], [4.507, 1.064, 22.819], [7.093, 9.815, 23.926], [5.618, 6.316, 22.533], [2.353, 0.982, 14.703], [10.282, 7.475, 17.223], [5.953, 10.382, 15.138], [3.229, 4.57, 14.486], [7.184, 2.769, 18.181], [1.737, 6.49, 19.173], [9.508, 3.81, 14.2], [3.304, 7.955, 16.178], [2.174, 6.014, 14.003], [10.104, 6.939, 15.477], [1.16, 1.188, 17.365], [4.553, 3.365, 15.293], [8.936, 3.755, 17.386], [3.481, 7.324, 14.308], [3.967, 5.176, 18.077], [5.978, 9.58, 19.535], [8.714, 2.907, 15.705], [7.766, 10.508, 14.387], [4.831, 1.419, 15.973], [9.667, 2.536, 18.678], [5.117, 2.812, 13.504], [6.509, 1.727, 11.572], [2.897, 3.0, 16.572], [0.49, 2.672, 14.106], [10.405, 10.539, 14.11], [2.77, 0.929, 16.602], [2.312, 9.463, 16.345]]}, "run_times": ["melt and quench of 2 cells with the learned potential PET-MAD, 64 runs (171 atoms): 4,089 to 6,558 s each on 4 vCPUs (AMD EPYC).", "r²SCAN relaxation, 128 runs (171 atoms): 105 to 1,025 s each on 16 vCPUs (AMD EPYC, Intel Xeon).", "HSE06 single point, 4 runs (171 atoms): 503 to 756 s each on 16 vCPUs (AMD EPYC)."]}